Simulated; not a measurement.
{"formula": "RbSn2Br5", "space_group": "I4/mcm", "property": "refractive index and optical absorption", "method": {"name": "r²SCAN+rVV10 by independent particles, moved to HSE06's gap, without excitons, local fields, phonons or spin–orbit coupling", "program": "dft", "known_error": "In our tests on 54 crystals with direct gaps over 1.2 eV, it missed the refractive index measured below the gap by 3% on average, while Abbe numbers were about a quarter too high, and absorption near the edge was often only half the measured."}, "notes": ["The onsets share the error of HSE06's gap. In our tests on 31 oxides and halides of Zn, Cd, Ga, In, Ge, Sn or Sb, HSE06's gap was nearly always narrower than the measured one, by 0.55 eV on average.", "Coordinates of k are in the reciprocal axes of the conventional cell.", "The remaining notes are on the crystal's structure and ground state.", "The gap of a halide in r²SCAN+rVV10 is typically 25 to 35% too narrow, by our tests."], "caution": "Some of these results are doubtful; see the notes after them.", "values": {"refractive_index_at_long_wavelengths": 2.21, "electronic_permittivity": 4.89, "refractive_index_at_589_nm": 2.34, "refractive_index_at_589_nm_by_polarisation": {"across c": 2.38, "along c": 2.26}, "birefringence_at_long_wavelengths": 0.085, "birefringence_at_589_nm": 0.129, "abbe_number": 12, "onset_of_direct_absorption_at_1_per_μm_eV": 3.26, "onset_above_band_gap_eV": 0.24, "onset_of_direct_absorption_at_10_per_μm_eV": 3.42, "direct_absorption_at_589_nm_per_μm": 0, "efficiency_of_an_ideal_solar_cell_0.5_μm_thick_by_direct_absorption_percent": 2.3}, "structure": {"cell": {"a": 8.355, "c": 14.604}, "sites": [["Rb", "4a", 0, 0, 0.25], ["Sn", "8h", 0.1777, 0.6777, 0], ["Br", "4c", 0, 0, 0], ["Br", "16l", 0.1605, 0.6605, 0.364]], "relaxed_in": "r²SCAN+rVV10", "starting_structure": "a calculated one from the Materials Project"}, "ground_state": {"method": "r²SCAN+rVV10", "program": "dft", "energy_above_hull_meV_per_atom": 0, "magnetic_order": "none"}, "notes_on_the_results": {"notes": ["Every transition is moved up by 0.48 eV, which makes the least direct gap 3.25 eV, as in HSE06. The band gap in HSE06 is 3.02 eV, and without phonons nothing is absorbed between the two.", "The transition across r²SCAN+rVV10's least direct gap, at a point near k = (0.04, 0.03, 0.98), is weak: its Kane energy 2|p|²/m is 0.49 eV, as a mean over polarisations (0.74 across c and 0.00 along c). The first transition at that point whose mean Kane energy is 1 eV or more lies 0.06 eV higher.", "Some polarisation reaches 1 per μm at 3.26 eV, and at 3.80 eV all of them do, a spread of 0.55 eV. By axis, it is first reached at 3.26 eV across c and 3.80 eV along c.", "Up to 10 eV, the mean ε₂, smoothed, has peaks of 2.5 at 3.6 eV and 10 at 5.4 eV.", "Sunlight (AM1.5G) offers 1.7 mA/cm² above the band gap of 3.02 eV, of which a film 500 nm thick on a mirror, with no reflection at its front, absorbs 0.9 by direct transitions. With only the radiative loss of a perfect absorber with that gap, a film's efficiency would be 2.3%.", "Spin–orbit coupling, which is left out, narrows the least direct gap by 0.10 eV, and may move the onsets by as much."]}, "run_times": {"this_property": ["HSE06 single point with band energies (16 atoms, 16 k-points, bands at 4 k-points): 36 s on 16 vCPUs (AMD EPYC).", "r²SCAN+rVV10 single point with independent-particle optics, 2 runs (16 atoms, 32 k-points): 36 s (1 k-point for the optics, 37 empty bands) and 5.1 min (89 empty bands) on 4 vCPUs (AMD EPYC).", "Together these used 33 vCPU-minutes."]}}